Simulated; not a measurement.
{"property": "binding energies and charge levels of a defect pair", "host": "bixbyite Sc₂O₃", "formula": "Sc2O3", "space_group": "Ia-3", "defect": "N on a site of O next to Zr on a site of Sc", "symbol": "N_O–Zr_Sc", "method": "The defects' values and the gaps are calculated by DFT, and not measured. The main ones are the hybrid HSE06's, with PBE0's and r²SCAN's beside them where those were obtained. The program is the DFT code, a plane-wave PAW code, at 420 eV, with one mean-value k-point in each supercell. In every functional the cell is held at r²SCAN's lattice, and the host's sites and the distances between them are r²SCAN's. At each charge r²SCAN relaxed many starts in the small cell (sites, bonds made or broken, spins and random moves), and the best of those in the main cell. HSE06 then relaxed the best few at the charges that might be stable, with further starts where a carrier might settle on one atom. PBE0, whose gap is wider, relaxed HSE06's lowest states again. Charged cells have Kumagai and Oba's correction (Phys. Rev. B 89, 195205), by our own code, with the static permittivity. Band edges are the perfect crystal's in the same functional, a hybrid's from a coarse mesh plus r²SCAN's change to a fine one, and they aren't shifted to the measured gap. As a check of the size, r²SCAN's lowest structures were relaxed again in the large cell. There is no spin–orbit coupling, dispersion term or vibrational energy. Each run's spin is collinear and fixed. Open shells with no net spin were tried only on dangling bonds in a covalent crystal, or where some moments had turned over by themselves. Holes on separate anions were mostly tried only with parallel spins, so their net spin is undecided.", "known_error": "Against 60 measured levels of pairs, most of them in Si and none a deep one in an oxide, this method's HSE06 missed by 0.09 eV on average and by at most 0.42, so close levels or spins may be in the wrong order, and 14 of the 60 came out metastable or at or beyond a band's edge. Against 18 measured binding energies HSE06 missed by 0.21 eV on average and by at most 0.74, nearly always binding too strongly. Other functionals' values weren't checked against measurements. Levels in wide-gap oxides and nitrides are probably less sure, since they move with the share of exact exchange. The large cell moved about 95% of r²SCAN's levels and bindings by 0.09 eV or less, though it tends to move a layered host's further. Searching 61 defects again, with three times the random moves, found a lower state in HSE06 for 5 of them, by 0.2 to 0.5 eV, and at 7 of 183 stable charges.", "definitions": "The two parts are nearest neighbours of their kinds of site, except where an atom has left its site and joins them, and an interstitial lies beside its partner or on an atom beside it. A binding energy is the separate parts' energy less the pair's, so it's positive where they attract. At a fixed charge the parts share it in the cheapest way that their counted states allow, which may leave a hole (h⁺) or an electron (e⁻) to the crystal. At a given Fermi level each has its own stable charge, and electrons come and go at that level. A neutral defect is the lowest of its neutral state and its charged ones with their carriers given to the crystal, at the band's edge or self-trapped. Each charge has the lowest sites, shape and spin that were found for it, so a level may join states on unlike sites. Levels are thermodynamic. Stable charges, structures and unlabelled values are HSE06's. A level at or just beyond an edge is of a localised state, and may lie inside the real gap, above all where HSE06's is too narrow. Another functional's values are for the same charges, from its own valence band, and may lie outside its own gap. They're left out where no such state was obtained in it, or its lowest isn't counted. A state isn't counted if a carrier has over 30% of its weight spread on the far half of the atoms, so shallow, hydrogen-like levels are missing, and such a donor or acceptor shows as charged across the gap. Nor is one in which the host breaks down at an extreme charge, by joining its anions with more holes than the parts bring or by further atoms leaving their sites, though most that have a milder charge's shape do count, as do most pairs with v_O at +2. Such states weren't searched in full. A state's energy is its cell's less the perfect cell's, with its electrons exchanged at the valence band's top and no reservoir for its atoms. Its nearest atoms are in Å from its middle. An atom's moment is the spin in its share of the cell, which can be a neighbour's dangling bond's. A small v is a vacancy.", "notes_with_values_in_HSE06_unless_they_name_another_method": ["Some of these results are doubtful; see the notes after them."], "band_gap_eV": {"HSE06": 5.7, "PBE0": 6.45, "r2SCAN": 4.44}, "binding_energies": {"at_fixed_charge": [{"reaction": "N_O(+4) + Zr_Sc(+1) → N_O–Zr_Sc(+5)", "binding_eV": {"HSE06": -1.2, "PBE0": -1.2, "r2SCAN": -1.17, "r2SCAN_in_the_large_cell": -1.14}}, {"reaction": "N_O(+2) + Zr_Sc(+1) → N_O–Zr_Sc(+3)", "binding_eV": {"HSE06": -0.66, "PBE0": -0.66, "r2SCAN": -0.65, "r2SCAN_in_the_large_cell": -0.61}}, {"reaction": "N_O(+1) + Zr_Sc(+1) → N_O–Zr_Sc(+2)", "binding_eV": {"HSE06": -0.21, "PBE0": -0.21, "r2SCAN": -0.21, "r2SCAN_in_the_large_cell": -0.19}}, {"reaction": "N_O(0) + Zr_Sc(+1) → N_O–Zr_Sc(+1)", "binding_eV": {"HSE06": 0.09, "PBE0": 0.08, "r2SCAN": 0.09, "r2SCAN_in_the_large_cell": 0.1}}, {"reaction": "N_O(-1) + Zr_Sc(+1) → N_O–Zr_Sc(0)", "binding_eV": {"HSE06": 0.63, "PBE0": 0.64, "r2SCAN": 0.6, "r2SCAN_in_the_large_cell": 0.6}}, {"reaction": "N_O(-1) + Zr_Sc(-1) → N_O–Zr_Sc(-2)", "binding_eV": {"HSE06": 0.11, "PBE0": 0.1, "r2SCAN": 0.09, "r2SCAN_in_the_large_cell": 0.1}}], "by_fermi_level_in_HSE06": [{"fermi_level": "the host's own trapped hole's", "reaction": "N_O(+4) + Zr_Sc(+1) → N_O–Zr_Sc(+5)", "binding_eV": {"HSE06": -1.2}}, {"fermi_level": "mid-gap", "reaction": "N_O(-1) + Zr_Sc(+1) → N_O–Zr_Sc(0)", "binding_eV": {"HSE06": 0.63}}, {"fermi_level": "the conduction band's bottom", "reaction": "N_O(-1) + Zr_Sc(-1) → N_O–Zr_Sc(-2)", "binding_eV": {"HSE06": 0.11}}], "between_neutral_defects_in_HSE06": {"binding_eV": {"HSE06": 3.68}, "with_their_carriers_in_the_crystal": []}, "further_apart_in_r2SCAN": {"charge": 0, "about": "Some pairings beyond nearest neighbours, on the nearest pair's kinds of site, each relaxed once at its spin, with no search. A negative energy means that it's bound more strongly.", "pairings": [{"sites_apart_Å": 3.68, "energy_above_the_nearest_pair_eV": {"r2SCAN": 0.37}}, {"sites_apart_Å": 3.9, "energy_above_the_nearest_pair_eV": {"r2SCAN": 0.38}}, {"sites_apart_Å": 4.16, "energy_above_the_nearest_pair_eV": {"r2SCAN": 0.39}}, {"sites_apart_Å": 4.17, "energy_above_the_nearest_pair_eV": {"r2SCAN": 0.4}}, {"sites_apart_Å": 4.18, "energy_above_the_nearest_pair_eV": {"r2SCAN": 0.39}}, {"sites_apart_Å": 4.2, "energy_above_the_nearest_pair_eV": {"r2SCAN": 0.39}}, {"sites_apart_Å": 4.65, "energy_above_the_nearest_pair_eV": {"r2SCAN": 0.4}}, {"sites_apart_Å": 4.8, "energy_above_the_nearest_pair_eV": {"r2SCAN": 0.38}}]}}, "stable_charges_in_HSE06": [5, 3, 2, 1, 0, -2], "charge_transition_levels": [{"transition": "(+5/+3)", "above_valence_band_eV": {"HSE06": 1.03, "PBE0": 1.41, "r2SCAN": 0.23, "r2SCAN_in_the_large_cell": 0.27}, "below_conduction_band_in_HSE06_eV": 4.66}, {"transition": "(+3/+2)", "above_valence_band_eV": {"HSE06": 1.42, "PBE0": 1.8, "r2SCAN": 0.65, "r2SCAN_in_the_large_cell": 0.69}, "below_conduction_band_in_HSE06_eV": 4.27}, {"transition": "(+2/+1)", "above_valence_band_eV": {"HSE06": 1.57, "PBE0": 1.95, "r2SCAN": 0.65, "r2SCAN_in_the_large_cell": 0.7}, "below_conduction_band_in_HSE06_eV": 4.12}, {"transition": "(+1/0)", "above_valence_band_eV": {"HSE06": 1.64, "PBE0": 2.03, "r2SCAN": 0.94, "r2SCAN_in_the_large_cell": 0.95}, "below_conduction_band_in_HSE06_eV": 4.05}, {"transition": "(0/-2)", "above_valence_band_eV": {"HSE06": 5.48, "PBE0": 5.86, "r2SCAN": 4.64, "r2SCAN_in_the_large_cell": 4.62}, "below_conduction_band_in_HSE06_eV": 0.22}], "levels_of_metastable_charges_between": [{"transition": "(+5/+4)", "above_valence_band_eV": {"HSE06": 1.3, "r2SCAN": 0.4}, "below_conduction_band_in_HSE06_eV": 4.4}, {"transition": "(+4/+3)", "above_valence_band_eV": {"HSE06": 0.77, "r2SCAN": 0.07}, "below_conduction_band_in_HSE06_eV": 4.93}, {"transition": "(0/-1)", "above_valence_band_eV": {"HSE06": 5.53, "r2SCAN": 4.67}, "below_conduction_band_in_HSE06_eV": 0.17}, {"transition": "(-1/-2)", "above_valence_band_eV": {"HSE06": 5.42, "r2SCAN": 4.61}, "below_conduction_band_in_HSE06_eV": 0.27}], "parts_alone": {"N_O": {"stable_charges_in_HSE06": [4, 2, 0, -1], "charge_transition_levels": [{"transition": "(+4/+2)", "above_valence_band_eV": {"HSE06": 1.3, "PBE0": 1.68, "r2SCAN": 0.5, "r2SCAN_in_the_large_cell": 0.53}, "below_conduction_band_in_HSE06_eV": 4.39}, {"transition": "(+2/0)", "above_valence_band_eV": {"HSE06": 1.87, "PBE0": 2.25, "r2SCAN": 1.02, "r2SCAN_in_the_large_cell": 1.05}, "below_conduction_band_in_HSE06_eV": 3.83}, {"transition": "(0/-1)", "above_valence_band_eV": {"HSE06": 2.19, "PBE0": 2.58, "r2SCAN": 1.45, "r2SCAN_in_the_large_cell": 1.45}, "below_conduction_band_in_HSE06_eV": 3.51}], "levels_of_metastable_charges_between": [{"transition": "(+4/+3)", "above_valence_band_eV": {"HSE06": 1.45, "PBE0": 1.83, "r2SCAN": 0.55, "r2SCAN_in_the_large_cell": 0.59}, "below_conduction_band_in_HSE06_eV": 4.25}, {"transition": "(+3/+2)", "above_valence_band_eV": {"HSE06": 1.15, "PBE0": 1.53, "r2SCAN": 0.44, "r2SCAN_in_the_large_cell": 0.48}, "below_conduction_band_in_HSE06_eV": 4.54}, {"transition": "(+2/+1)", "above_valence_band_eV": {"HSE06": 1.87, "PBE0": 2.25, "r2SCAN": 1.09, "r2SCAN_in_the_large_cell": 1.11}, "below_conduction_band_in_HSE06_eV": 3.83}, {"transition": "(+1/0)", "above_valence_band_eV": {"HSE06": 1.87, "PBE0": 2.24, "r2SCAN": 0.96, "r2SCAN_in_the_large_cell": 0.99}, "below_conduction_band_in_HSE06_eV": 3.83}]}, "Zr_Sc": {"stable_charges_in_HSE06": [1, -1], "charge_transition_levels": [{"transition": "(+1/-1)", "above_valence_band_eV": {"HSE06": 5.21, "PBE0": 5.6, "r2SCAN": 4.38, "r2SCAN_in_the_large_cell": 4.37}, "below_conduction_band_in_HSE06_eV": 0.48}], "levels_of_metastable_charges_between": [{"transition": "(+1/0)", "above_valence_band_eV": {"HSE06": 5.24, "PBE0": 5.62, "r2SCAN": 4.38, "r2SCAN_in_the_large_cell": 4.37}, "below_conduction_band_in_HSE06_eV": 0.46}, {"transition": "(0/-1)", "above_valence_band_eV": {"HSE06": 5.19, "PBE0": 5.57, "r2SCAN": 4.38, "r2SCAN_in_the_large_cell": 4.37}, "below_conduction_band_in_HSE06_eV": 0.51}]}}, "states": [{"method": "HSE06", "charge": 5, "stable_for_fermi_levels_eV": [0.0, 1.03], "net_spin_μB": 1, "structure": "One N lies between the sites, with 2 O at 1.33 to 1.36 Å and 4 Sc at 2.42 to 2.84 Å. One Zr lies on a 6-fold site of Sc, with 6 O at 1.98 to 2.31 Å. A 4-fold site of O is empty, 1.97 Å from the N and 4.18 Å from the Zr. Those two atoms are 3.03 Å apart. Its largest moments, in μB, are 0.65 on N, 0.17 on O and 0.12 on O.", "energy_eV": {"HSE06": -1871.925}, "of_which_Kumagai_Oba_correction_eV": 2.819, "nearest_atoms": ["N -0.63 -0.22 -0.72", "Zr 2.32 -0.33 -0.06", "O -1.07 -1.31 -1.33", "O 0.48 0.21 -1.36", "O 3.70 0.42 1.14", "O 3.25 -1.80 -1.07", "O 3.19 0.85 -1.53", "O 1.15 -1.82 0.80", "O 0.98 0.86 1.18", "Sc -3.00 -1.08 -0.13", "Sc -0.20 -0.70 2.04", "Sc -0.19 2.08 -0.13", "Sc -2.52 2.02 2.52", "O -1.31 0.50 3.25", "O -1.61 -1.96 1.20", "O -1.26 3.08 1.18", "Sc -0.27 -0.63 -3.28", "O -3.74 0.55 -0.98"], "next_state_found": {"method": "HSE06", "higher_by_eV": {"HSE06": 0.17}, "net_spin_μB": 1, "structure": "One N lies between the sites, with 2 O at 1.31 to 1.37 Å and 4 Sc at 2.31 to 2.85 Å. One Zr lies on a 6-fold site of Sc, with 6 O at 1.98 to 2.29 Å. One O lies between the sites, with 1 N at 1.31 Å, 3 Sc at 2.18 to 2.53 Å and 4 O at 2.18 to 2.76 Å. A 4-fold site of O is empty, 2.34 Å from the N, 4.19 Å from the Zr and 1.07 Å from the O. A 4-fold site of O is empty, 1.39 Å from the N, 4.07 Å from the Zr and 2.30 Å from the O. The two empty sites are 3.19 Å apart. Its largest moments, in μB, are 0.58 on N, 0.22 on O and 0.11 on O."}}, {"method": "HSE06", "charge": 4, "stable_for_fermi_levels_eV": null, "net_spin_μB": 2, "structure": "One N lies 0.86 Å from a 4-fold site of O, with 1 O at 1.25 Å and 3 Sc at 2.28 to 2.54 Å. One Zr lies on a 6-fold site of Sc, with 5 O at 1.94 to 2.11 Å. Those two atoms are 3.15 Å apart. Of the host's other atoms, these have drawn apart: Sc–O from 2.16 to 3.09 Å. Its largest moments, in μB, are 1.25 on N and 0.53 on O.", "energy_eV": {"HSE06": -1870.63}, "of_which_Kumagai_Oba_correction_eV": 1.852}, {"method": "HSE06", "charge": 3, "stable_for_fermi_levels_eV": [1.03, 1.42], "net_spin_μB": 1, "structure": "One N lies 0.71 Å from a 4-fold site of O, with 1 O at 1.35 Å, 2 Sc at 2.12 to 2.50 Å and 1 Zr at 2.32 Å. One Zr lies on a 6-fold site of Sc, with 5 O at 2.02 to 2.14 Å and 1 N at 2.32 Å. Those two atoms are 2.32 Å apart. Of the host's other atoms, these have drawn apart: Sc–O from 2.16 to 3.12 Å. Its largest moments, in μB, are 0.65 on N and 0.26 on O.", "energy_eV": {"HSE06": -1869.86}, "of_which_Kumagai_Oba_correction_eV": 1.074, "nearest_atoms": ["N -0.97 0.09 -0.63", "Zr 0.97 -0.09 0.63", "O -1.87 -0.92 -0.61", "O 2.42 0.68 1.80", "O -0.12 -1.58 1.52", "O 1.96 -1.56 -0.40", "O 1.89 1.08 -0.86", "Sc -1.57 -0.36 -2.61", "O -0.26 1.12 1.88", "Sc -1.64 2.17 0.60"], "next_state_found": {"method": "HSE06", "higher_by_eV": {"HSE06": 0.03}, "net_spin_μB": 1, "structure": "One N lies 0.81 Å from a 4-fold site of O, with 1 O at 1.35 Å, 2 Sc at 2.12 to 2.60 Å and 1 Zr at 2.31 Å. One Zr lies on a 6-fold site of Sc, with 5 O at 2.01 to 2.10 Å and 1 N at 2.31 Å. Those two atoms are 2.31 Å apart. Of the host's other atoms, these have drawn apart: Sc–O from 2.16 to 3.03 Å. Its largest moments, in μB, are 0.66 on N and 0.24 on O."}}, {"method": "HSE06", "charge": 2, "stable_for_fermi_levels_eV": [1.42, 1.57], "net_spin_μB": 0, "structure": "One N lies 0.63 Å from a 4-fold site of O, with 1 O at 1.52 Å, 3 Sc at 2.08 to 2.88 Å and 1 Zr at 2.21 Å. One Zr lies on a 6-fold site of Sc, with 5 O at 2.04 to 2.16 Å and 1 N at 2.21 Å. Those two atoms are 2.21 Å apart. Of the host's other atoms, these have drawn apart: Sc–O from 2.16 to 3.06 Å.", "energy_eV": {"HSE06": -1868.438}, "of_which_Kumagai_Oba_correction_eV": 0.5, "nearest_atoms": ["N -0.94 0.16 -0.57", "Zr 0.94 -0.16 0.57", "O -1.96 -0.96 -0.54", "O -0.07 -1.64 1.54", "O 2.01 -1.63 -0.39", "Sc -1.49 -0.42 -2.49", "O 2.45 0.62 1.80", "O 1.97 1.03 -0.86", "O -0.22 1.06 1.94", "Sc -1.59 2.02 0.55", "Sc 0.62 2.08 -2.04"], "next_state_found": {"method": "HSE06", "higher_by_eV": {"HSE06": 0.06}, "net_spin_μB": 0, "structure": "One N lies 0.69 Å from a 4-fold site of O, with 1 O at 1.51 Å, 2 Sc at 2.08 to 2.31 Å and 1 Zr at 2.20 Å. One Zr lies on a 6-fold site of Sc, with 5 O at 2.08 to 2.11 Å and 1 N at 2.20 Å. Those two atoms are 2.20 Å apart. Of the host's other atoms, these have drawn apart: Sc–O from 2.16 to 3.00 Å."}}, {"method": "HSE06", "charge": 1, "stable_for_fermi_levels_eV": [1.57, 1.64], "net_spin_μB": 1, "structure": "One N lies on a 4-fold site of O, with 1 Zr at 2.13 Å, 3 Sc at 2.13 to 2.35 Å and 3 O at 2.72 to 2.75 Å. One Zr lies on a 6-fold site of Sc, with 5 O at 2.05 to 2.16 Å and 1 N at 2.13 Å. Those two atoms are 2.13 Å apart. Its largest moments, in μB, are 0.80 on N.", "energy_eV": {"HSE06": -1866.865}, "of_which_Kumagai_Oba_correction_eV": 0.157, "nearest_atoms": ["N -0.79 0.31 -0.64", "Zr 0.79 -0.31 0.64", "O -0.30 -1.81 1.53", "O 1.83 -1.81 -0.32", "O 2.28 0.45 1.88", "Sc -1.72 -0.66 -2.29", "O 1.87 0.87 -0.79", "O -0.40 0.86 2.02", "Sc -1.72 1.87 0.62", "Sc 0.42 1.88 -1.93", "O -2.64 -1.69 -0.71", "O -0.31 0.54 -3.36", "O -0.31 3.09 -0.36"], "next_state_found": {"method": "HSE06", "higher_by_eV": {"HSE06": 0.17}, "net_spin_μB": 1, "structure": "One N lies on a 4-fold site of O, with 3 Sc at 2.14 to 2.21 Å, 1 Zr at 2.23 Å and 3 O at 2.73 to 2.75 Å. One Zr lies on a 6-fold site of Sc, with 5 O at 2.04 to 2.15 Å and 1 N at 2.23 Å. Those two atoms are 2.23 Å apart. Its largest moments, in μB, are 0.79 on N."}}, {"method": "HSE06", "charge": 0, "stable_for_fermi_levels_eV": [1.64, 5.48], "net_spin_μB": 0, "structure": "One N lies on a 4-fold site of O, with 1 Zr at 2.02 Å and 3 Sc at 2.08 to 2.15 Å. One Zr lies on a 6-fold site of Sc, with 1 N at 2.02 Å and 5 O at 2.09 to 2.18 Å. Those two atoms are 2.02 Å apart.", "energy_eV": {"HSE06": -1865.224}, "of_which_Kumagai_Oba_correction_eV": 0, "nearest_atoms": ["N -0.72 0.34 -0.62", "Zr 0.72 -0.34 0.62", "Sc -1.68 -0.69 -2.15", "O -0.30 -1.88 1.59", "O 1.83 -1.87 -0.29", "Sc -1.69 1.74 0.62", "Sc 0.39 1.74 -1.80", "O -0.39 0.80 2.08", "O 2.28 0.39 1.94", "O 1.97 0.82 -0.74", "O -0.31 0.46 -3.36", "O -0.31 3.07 -0.29", "O -2.66 -1.80 -0.65"], "next_state_found": {"method": "HSE06", "higher_by_eV": {"HSE06": 0.08}, "net_spin_μB": 0, "structure": "One N lies on a 4-fold site of O, with 1 Zr at 2.06 Å and 3 Sc at 2.08 to 2.10 Å. One Zr lies on a 6-fold site of Sc, with 1 N at 2.06 Å and 5 O at 2.08 to 2.18 Å. Those two atoms are 2.06 Å apart."}}, {"method": "HSE06", "charge": -1, "stable_for_fermi_levels_eV": null, "net_spin_μB": 1, "structure": "One N lies on a 4-fold site of O, with 1 Zr at 2.07 Å and 3 Sc at 2.07 to 2.10 Å. One Zr lies on a 6-fold site of Sc, with 1 N at 2.07 Å and 5 O at 2.10 to 2.25 Å. Those two atoms are 2.07 Å apart. Its largest moments, in μB, are 0.26 on Zr.", "energy_eV": {"HSE06": -1859.694}, "of_which_Kumagai_Oba_correction_eV": 0.035}, {"method": "HSE06", "charge": -2, "stable_for_fermi_levels_eV": [5.48, 5.7], "net_spin_μB": 0, "structure": "One N lies on a 4-fold site of O, with 3 Sc at 2.06 to 2.10 Å and 1 Zr at 2.09 Å. One Zr lies on a 6-fold site of Sc, with 1 N at 2.09 Å and 5 O at 2.09 to 2.42 Å. Those two atoms are 2.09 Å apart.", "energy_eV": {"HSE06": -1854.273}, "of_which_Kumagai_Oba_correction_eV": 0.254, "nearest_atoms": ["N -0.60 -0.59 0.62", "Zr 0.60 0.59 -0.62", "Sc -1.58 -1.65 -0.85", "O 2.07 0.01 0.73", "Sc 0.87 -1.27 1.97", "Sc -1.52 0.80 1.91", "O -0.35 -0.50 -2.17", "O 2.06 1.88 -1.55", "O -0.61 2.16 -1.67", "O -0.18 2.16 1.06", "O -0.27 -0.12 3.38", "O -2.54 -2.74 0.66"], "next_state_found": {"method": "HSE06", "higher_by_eV": {"HSE06": 0.11}, "net_spin_μB": 0, "structure": "One N lies on a 4-fold site of O, with 3 Sc at 2.06 to 2.09 Å and 1 Zr at 2.15 Å. One Zr lies on a 6-fold site of Sc, with 5 O at 2.10 to 2.41 Å and 1 N at 2.15 Å. Those two atoms are 2.15 Å apart."}}, {"method": "HSE06", "charge": -3, "stable_for_fermi_levels_eV": null, "net_spin_μB": 1, "structure": "One N lies on a 4-fold site of O, with 1 Zr at 2.01 Å and 3 Sc at 2.05 to 2.10 Å. One Zr lies on a 6-fold site of Sc, with 1 N at 2.01 Å and 5 O at 2.09 to 2.40 Å. Those two atoms are 2.01 Å apart. No atom near it has a moment of 0.1 μB.", "energy_eV": {"HSE06": -1848.251}, "of_which_Kumagai_Oba_correction_eV": 0.599}, {"method": "HSE06", "charge": -4, "stable_for_fermi_levels_eV": null, "net_spin_μB": 0, "structure": "One N lies on a 4-fold site of O, with 1 Zr at 2.02 Å and 3 Sc at 2.04 to 2.10 Å. One Zr lies on a 6-fold site of Sc, with 1 N at 2.02 Å and 5 O at 2.10 to 2.37 Å. Those two atoms are 2.02 Å apart.", "energy_eV": {"HSE06": -1842.301}, "of_which_Kumagai_Oba_correction_eV": 1.163}, {"method": "HSE06", "charge": -5, "stable_for_fermi_levels_eV": null, "net_spin_μB": 1, "structure": "One Zr lies 0.38 Å from a 6-fold site of Sc, with 5 O at 2.05 to 2.64 Å and 1 N at 2.06 Å. One N lies on a 4-fold site of O, with 3 Sc at 2.02 to 2.08 Å and 1 Zr at 2.06 Å. Those two atoms are 2.06 Å apart. Its largest moments, in μB, are 0.21 on Sc and 0.10 on Zr.", "energy_eV": {"HSE06": -1835.843}, "of_which_Kumagai_Oba_correction_eV": 1.952}, {"method": "HSE06", "charge": -6, "stable_for_fermi_levels_eV": null, "net_spin_μB": 0, "structure": "One N lies on a 4-fold site of O, with 1 Zr at 2.03 Å and 3 Sc at 2.06 to 2.11 Å. One Zr lies on a 6-fold site of Sc, with 1 N at 2.03 Å and 5 O at 2.09 to 2.27 Å. Those two atoms are 2.03 Å apart.", "energy_eV": {"HSE06": -1829.788}, "of_which_Kumagai_Oba_correction_eV": 2.465}], "search": {"charges_tried": [-6, -5, -4, -3, -2, -1, 0, 1, 2, 3, 4, 5, 6, 7, 8], "r2SCAN_relaxations_in_the_small_cell": 899, "r2SCAN_relaxations_in_the_main_cell": 100, "HSE06_relaxations": 45}, "host_crystal": {"lattice": "relaxed in r²SCAN", "primitive_cell_Å": ["4.9176 4.9176 4.9176", "4.9176 -4.9176 -4.9176", "-4.9176 4.9176 -4.9176"], "atoms_Å": ["Sc 0.0000 0.0000 0.0000", "Sc 0.0000 4.9176 0.0000", "Sc 0.0000 0.0000 -4.9176", "Sc 4.9176 0.0000 0.0000", "Sc -2.1054 4.9176 -2.4588", "Sc 7.0231 0.0000 -2.4588", "Sc 2.1054 0.0000 -2.4588", "Sc 2.8122 4.9176 -2.4588", "Sc 2.4588 2.8122 0.0000", "Sc 2.4588 2.1054 -4.9176", "Sc 7.3764 2.1054 0.0000", "Sc -2.4588 2.8122 -4.9176", "Sc 0.0000 2.4588 -7.0231", "Sc 4.9176 2.4588 2.1054", "Sc 4.9176 2.4588 -2.8122", "Sc 0.0000 2.4588 -2.1054", "O 0.9392 1.3915 -3.6275", "O 3.9784 3.5261 -1.2901", "O -0.9392 3.5261 -3.6275", "O 5.8568 1.3915 -1.2901", "O 0.9392 8.4438 -1.2901", "O 3.9784 -3.5261 -3.6275", "O -0.9392 6.3091 -1.2901", "O 5.8568 -1.3915 -3.6275", "O 1.2901 5.8568 -3.5261", "O 3.6275 -0.9392 -1.3915", "O 1.2901 3.9784 -1.3915", "O 3.6275 0.9392 -3.5261", "O 3.6275 5.8568 3.5261", "O 1.2901 -0.9392 -8.4438", "O 3.6275 3.9784 1.3915", "O 1.2901 0.9392 -6.3091", "O 1.3915 6.2077 0.9392", "O 3.5261 -1.2901 -5.8568", "O 3.5261 6.2077 -0.9392", "O 1.3915 -1.2901 -3.9784", "O 3.5261 3.6275 -3.9784", "O 1.3915 1.2901 -0.9392", "O 1.3915 3.6275 -5.8568", "O 3.5261 1.2901 0.9392"], "static_permittivity_in_r2SCAN_xx_yy_zz": [15.6, 15.6, 15.6], "supercells": {"small": {"atoms": 80, "nearest_image_Å": 9.8}, "main": {"atoms": 160, "nearest_image_Å": 13.9, "matrix": [[1, 2, 1], [-2, -1, -1], [-1, 0, 1]], "k_point": [-0.02, -0.23, 0.5]}, "large": {"atoms": 320, "nearest_image_Å": 17}}}, "notes_on_the_results": {"notes_with_values_in_HSE06_unless_they_name_another_method": ["N_O–Zr_Sc(+5) has rearranged so that its parts' sites are 4.05 Å apart, against 2.08 Å for the nearest such sites, so its binding and levels aren't those of a plain pair on nearest sites. One on neighbouring sites was 0.18 eV higher.", "N_O–Zr_Sc(+5) has a charge correction of 2.8 eV, so its energy is less sure.", "In HSE06 the host traps a hole by itself, 0.19 eV from the band's edge, so a further one that a defect holds no more than 0.05 eV deeper isn't counted."]}, "run_times": ["search of many r²SCAN relaxations, four at a time, in the small cell, 18 runs (80 atoms): 720 to 2,269 s each on 16 vCPUs (AMD EPYC).", "r²SCAN relaxation, in the main cell, 109 runs: 52 to 633 s each on 8 vCPUs (AMD EPYC, Intel Xeon).", "HSE06 band edges, in the primitive cell (40 atoms): 11 s on 32 vCPUs (AMD EPYC).", "r²SCAN band edges, in the primitive cell, 2 runs (40 atoms): 11 to 17 s each on 32 vCPUs (AMD EPYC).", "HSE06 relaxation, in the main cell, 46 runs: 6 to 26 s each on one H100.", "r²SCAN relaxation, in the large cell, 7 runs: 5 to 15 s each on one H100.", "PBE0 relaxation, in the main cell, 7 runs: 6 to 11 s each on one H100.", "PBE0 band edges, in the primitive cell (40 atoms): 13 s on 32 vCPUs (AMD EPYC)."]}